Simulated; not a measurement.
{"formula": "La2MgRh2", "space_group": "P4/mbm", "property": "Bader charges", "method": {"name": "r²SCAN, with Bader's analysis of the density", "program": "our DFT code", "known_error": "In our tests on over 100 crystals, our DFT code's and VASP's mean charges of an element differed by 0.01 e in the median, and by about 0.3 e at most, in perchlorates, where our DFT code's match a calculation with all the electrons."}, "notes": ["A Bader charge is not an oxidation state: in a salt it's usually smaller, and in an alloy it also counts how the atoms share the space.", "Our own script averages the atoms' charges, and gives any maximum of the density on a bond between two like atoms of a non-metal or metalloid to those atoms.", "Electrons between the atoms, as in an electride, count as an atom's unless the density has a maximum there."], "structure": {"cell": {"a": 7.787, "c": 3.885}, "sites": [["La", "4g", 0.1608, 0.6608, 0], ["Mg", "2b", 0, 0, 0.5], ["Rh", "4h", 0.3518, 0.8518, 0.5]], "relaxed_in": "r²SCAN", "starting_structure": "a calculated one from the Alexandria database"}, "values": {"mean_charges_e": {"La": 1.29, "Mg": 1.05, "Rh": -1.81}, "mean_basin_volumes_Å3": {"La": 22.3, "Mg": 12.9, "Rh": 30.1}}, "ground_state": {"method": "r²SCAN", "program": "our DFT code", "energy_above_hull_meV_per_atom": 69, "magnetic_order": "none"}, "run_times": {"this_property": ["Our DFT code, r²SCAN single point with Bader charges (10 atoms, 400 k-points): 29 s on 4 vCPUs (AMD EPYC)."]}}